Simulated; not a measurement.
{"formula": "Li2AgTiF8", "space_group": "Cmmm", "property": "relaxed structure and formation energy", "method": {"name": "r²SCAN", "program": "dft", "known_error": "On oxides and halides in our tests, it missed measured formation enthalpies by 0.07 eV per atom and volumes by 1% on average. Its competing phases and elements may have used any of our builds. Put on one zero, their energies agreed within 0.13 meV per atom in nine of ten, but about one magnetic run in fifty ended in another state."}, "notes": ["A learned potential took the relaxation's first steps, and DFT finished it. No distortion of lower symmetry was looked for, except any that an order of spins or orbitals brings, so the crystal may be unstable against one.", "The hull is built from a list of measured and predicted phases of these elements, in the same method. Most of those were relaxed by a learned potential and then loosely by DFT, which in a few left the potential's cell as it was.", "In our tests the cohesive energies of 22 transition metals missed by 0.4 eV per atom on average, and a compound carries its elements' errors in proportion.", "A label such as F1 counts that element's sites, in the structure's order.", "The formation energy is relative to bcc Li, fcc Ag, ω-Ti (lower in r²SCAN than its usual form) and F₂ molecules.", "Our list of phases has no other structure of this formula, so none was compared.", "Its gap is called direct or indirect in the zone of the magnetic cell, which is twice as large as the crystal's primitive cell and folds its bands.", "r²SCAN can choose the wrong magnetic order, or give one to a crystal that really has none."], "caution": "Some of these results are doubtful; see the notes after them.", "structure": {"cell": {"a": 6.509, "b": 6.526, "c": 6.633}, "sites": [["Li", "4k", 0, 0, 0.2401], ["Ag", "2b", 0.5, 0, 0], ["Ti", "2c", 0.5, 0, 0.5], ["F", "4g", 0.1898, 0, 0], ["F", "4h", 0.2156, 0, 0.5], ["F", "8n", 0, 0.3001, 0.2945]], "relaxed_in": "r²SCAN", "before_relaxation": {"source": "a calculated one from the Alexandria database", "space_group": "Cmmm", "cell": {"a": 6.61, "b": 6.705, "c": 6.737}, "sites": [["Li", "4k", 0, 0, 0.2437], ["Ag", "2b", 0.5, 0, 0], ["Ti", "2c", 0.5, 0, 0.5], ["F", "4g", 0.1891, 0, 0], ["F", "4h", 0.2164, 0, 0.5], ["F", "8n", 0, 0.3023, 0.2964]]}}, "values": {"formation_energy_eV_per_atom": -2.916, "energy_above_hull_meV_per_atom": 47, "cohesive_energy_eV_per_atom": 4.39, "band_gap_eV": 1.27, "gap_is_direct": false, "least_direct_gap_eV": 1.32, "density_g_per_cm3": 3.79, "volume_Å3_per_atom": 11.74, "magnetic_order": "antiferromagnetic", "kind_of_order_is_decided_in_this_method": true, "net_moment_μB_per_formula_unit": 0.0, "dimensions_of_bonding": 3, "is_polar": false, "nearest_neighbours_Å": {"Ti–F": 1.85, "Li–F": 1.99, "Ag–F": 2.02}, "neighbours": {"Li": "6 F (2 at 1.99, 2 at 2.02 and 2 at 2.22 Å) [LiF₆ octahedron, uneven bonds, angles 76 to 103°]", "Ag": "6 F (2 at 2.02 and 4 at 2.35 Å, the nearest two 180° apart)", "Ti": "6 F (2 at 1.85 and 4 at 1.89 Å) [TiF₆ octahedron]", "F1": "2 Li at 2.02 Å and 1 Ag at 2.02 Å", "F2": "1 Ti at 1.85 Å and 2 Li at 2.22 Å", "F3": "1 Ti at 1.89 Å, 1 Li at 1.99 Å and 1 Ag at 2.35 Å"}, "shortest_distances_of_other_pairs_Å": {"Li–Li": 3.18, "Ag–Ti": 3.32, "Li–Ag": 3.62, "Li–Ti": 3.68}, "lowest_mixture_of_other_formulas": [{"formula": "Li2TiF6", "space_group": "P4_2/mnm", "share_of_atoms": 0.75, "formation_energy_eV_per_atom": -3.507, "structure_is_from": "the Materials Project"}, {"formula": "AgF2", "space_group": "Pbca", "share_of_atoms": 0.25, "formation_energy_eV_per_atom": -1.328, "structure_is_from": "the Materials Project"}], "energy_above_that_mixture_meV_per_atom": 47}, "notes_on_the_results": {"notes": ["Through its 6 F, Li shares edges with 2 Li, and corners with 4 Ag and 4 Ti. Through its 6 F, Ag shares edges with 2 Ti, and corners with 8 Li. Through its 6 F, Ti shares edges with 2 Ag, and corners with 8 Li.", "Without a U, the gap in r²SCAN of a compound with moments on an open d shell can be several times too narrow."]}, "run_times": {"relaxation_and_ground_state": ["The learned potential PET-MAD, first guess at the structure, which DFT may not use (12 atoms): 17 s on 4 vCPUs (Intel Xeon).", "r²SCAN single point, 7 runs (12 atoms): from 8 s (72 k-points, spin-polarised) to 33 s (256 k-points, spin-polarised) on 4 vCPUs (Intel Xeon), summing to 1.9 min.", "r²SCAN single point, 6 runs (24 atoms, spin-polarised): from 5 s (96 k-points, light settings) to 22 s (128 k-points) on 16 vCPUs, summing to 68 s.", "r²SCAN relaxation (12 atoms, 144 k-points, spin-polarised, 6 steps): 15 s on 16 vCPUs (Intel Xeon).", "r²SCAN single point with band energies, 2 runs (24 atoms, 128 k-points, spin-polarised): 16 s (bands at 95 k-points) and 32 s (bands at 94 k-points) on 16 vCPUs.", "Together these used 43 vCPU-minutes."]}}